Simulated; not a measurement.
{"formula": "LaCuO2", "space_group": "R-3m", "property": "relaxed structure and ground state", "method": {"name": "vdW-DF-cx", "program": "VASP 6.6.1", "in_general": "The crystal is relaxed with density functional theory in VASP, a plane-wave PAW code, using vdW-DF-cx, a nonlocal van der Waals functional, with spin. DFT starts from a learned potential's guess (PET-MAD or PET-OMat) where that lies near the starting structure, and from the starting structure too where the guess goes far. A few collinear magnetic orders are tried wherever a moment survives, and the relaxation keeps the starting symmetry unless such an order lowers it. All this is at 0 K, for perfectly ordered crystals, without zero-point energy, spin–orbit coupling or a Hubbard U. VASP gives the energies, forces and stresses, and our own optimiser moves the atoms and the cell, with the stress corrected for the finite cutoff."}, "values": {"volume_Å3_per_atom": 17.84, "density_g_per_cm3": 5.46, "formation_energy_eV_per_atom": -2.358, "band_gap_eV": 2.49, "least_direct_gap_eV": 2.49, "magnetic_order": "none"}, "structure": {"cell": {"a": 3.826, "c": 16.891}, "sites": [["La", "3a", 0, 0, 0], ["Cu", "3b", 0, 0, 0.5], ["O", "6c", 0, 0, 0.3933]], "relaxed_in": "vdW-DF-cx", "starting_structure": "a measured one from the Crystallography Open Database", "before_relaxation": {"space_group": "R-3m", "cell": {"a": 3.83, "c": 17.1}, "sites": [["La", "3a", 0, 0, 0], ["Cu", "3b", 0, 0, 0.5], ["O", "6c", 0, 0, 0.392]]}}, "measured": ["Measured at an unlisted temperature: a = 3.830 Å and c = 17.100 Å (Haas and Kordes, Zeitschrift für Kristallographie 129, 259, 1969; COD 9008169). The relaxed volume is 1.4% smaller. In the measured cell, the relaxed fractional coordinates put every atom within 0.03 Å of its measured place."], "notes_on_the_results": {"notes": ["Relaxed LaCuO₂: space group R-3m, 4 atoms in the primitive cell, 17.84 Å³ per atom, 5.46 g/cm³", "Neighbours: La has 6 O at 2.43 Å. Cu has 2 O at 1.80 Å (180° apart). O has 1 Cu at 1.80 Å and 3 La at 2.43 Å. The shortest La–Cu distance is 3.58 Å, La–La 3.83 Å and Cu–Cu 3.83 Å.", "Formation energy: −2.358 eV per atom, from double hcp La (space group P6_3/mmc), fcc Cu (space group Fm-3m) and O₂ molecules.", "Magnetism: no moments survive from a start with parallel spins.", "Band gap (vdW-DF-cx): 2.49 eV, direct, at the zone-boundary point k = (0.5, 0, 0.5). The valence bands are as high at the zone-boundary point k = (0, 0, 1.5), to within 0.01 eV. Here k is in the reciprocal axes of the conventional cell."]}, "run_times": {"this_calculation": ["VASP, vdW-DF-cx single point, 2 runs (4 atoms): 31 s (108 k-points, spin-polarised, light settings) and 31 s (320 k-points) on 16 vCPUs.", "The learned potential PET-OMat, finite-difference Hessian to precondition DFT's relaxation (4 atoms): 5 s on 4 vCPUs (AMD EPYC).", "VASP, vdW-DF-cx relaxation (4 atoms, 108 k-points, 3 steps): 52 s on 16 vCPUs (AMD EPYC).", "VASP, vdW-DF-cx single point with band energies (4 atoms, 196 k-points, bands at 108 k-points): 44 s on 16 vCPUs (Intel Xeon).", "Together these used 42 vCPU-minutes."]}}